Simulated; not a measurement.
{"reaction": "WMe6 + H2O → WMe5(OH) + CH4", "what": "Exchange of Me in hexamethyltungsten with H2O, in the gas", "ligands": {"Me": "methyl", "OH": "hydroxo"}, "about": "Each species is calculated as one uncharged molecule in vacuum, in its lowest form found, whatever its form in a real solid, liquid or vapour. Molecules are chosen to fill series, and some have never been made.", "series": ["Exchange of X in WX6 with H2O, in the gas"], "method": {"program": "The DFT code, in Gaussian basis sets, with all electrons and scalar relativity (X2C).", "structures": "Shapes, conformers and spins were searched with the learned potential OrbMol-v2. The lowest few of each spin were then relaxed in PBE0-D3(BJ), which also gave the harmonic vibrations. That used x2c-TZVPPall on C and H, and the energies' basis on other atoms.", "energies": "Single points on those structures, each with a search for lower electronic states, in x2c-TZVPPall (quadruple zeta from K on) with added diffuse functions, and with no counterpoise correction. Open shells are unrestricted, and so is a singlet where that lowers it. Each species has the spin that is lowest in ωB97M-V, which is the main method. ωB97M(2) is a double hybrid.", "CCSD(T)": "On restricted Hartree–Fock orbitals, in x2c-TZVPPall, plus MP2's change on going to x2c-QZVPPall with added diffuse functions. Hf to Hg instead have cc-pwCVTZ-PP and cc-pwCVQZ-PP, with core potentials. The valence is correlated, with any shells just under it, and the rest is frozen. It isn't extrapolated to a complete basis.", "thermal_terms": "An ideal gas at 1 bar, of rigid rotors with PBE0-D3(BJ)'s unscaled harmonic vibrations. The entropy of modes under about 100 cm⁻¹ is damped by Grimme's formula. Only one conformer counts, so entropies and free energies of floppy molecules are rough. All the methods share these terms, and the spin–orbit shift.", "charges_and_bond_orders": "Intrinsic charges and spin populations come from the DFT code's own form of intrinsic atomic orbitals, and bond orders are Wiberg–Mayer indices in similar orbitals.", "spin_orbit_coupling": "Its shift is that of self-consistent two-component PBE0, in a triple-zeta basis with spin–orbit core potentials on heavy atoms. A light degenerate radical has its first-order lowering instead, and a free F, Cl or Br atom has its hydride's shift plus that lowering (an atom's from the DFT code's built-in PBE atom)."}, "check_against_measurements": "This reaction counts as unchecked, as the check had too few cases like it. On 30 measured exchange enthalpies (nearly all the mean, per ligand, of replacing all of a centre's halides, methyls or hydrides with HF or water), ωB97M-V is off by a mean of 5 kJ/mol (11%), and passes the marks that were set beforehand.", "check_of_the_search": "Of 139 random reactions that were searched again, with 2.5 times the effort and other random starts, 0 of 263 species and 2 of 32 saddles came out over 4 kJ/mol lower. The largest fall in a barrier was 41 kJ/mol (13%). The reaction enthalpies moved by a mean of 0.1 kJ/mol (0.04%). That leaves out 1 whose repeat hadn't ended.", "products_less_reactants": {"enthalpy_at_298_K_kJ_per_mol": {"ωB97M-V": -135.9, "PBE0-D3(BJ)": -132.3, "r²SCAN-D4": -144.3, "ωB97M(2)": -138.5, "CCSD(T)": -137.8}, "agreement": "The 5 values agree on its sign. They span 12 kJ/mol, or 9% of ωB97M-V's.", "its_parts_kJ_per_mol": {"ωB97M-V electronic energy": -140.2, "spin–orbit shift": 1.3, "PBE0-D3(BJ) zero-point energy": 4.5, "heating to 298 K": -1.4}, "PBE0-D3(BJ)_entropy_at_298_K_J_per_mol_K": -3, "ωB97M-V_Gibbs_energy_at_1_bar_kJ_per_mol": {"298 K": -135, "500 K": -134, "700 K": -133}, "D3(BJ)_dispersion's_part_of_PBE0's_value_kJ_per_mol": 5.2}, "barrier": {"path": "One step, in the reactant's spin, in which one molecule of the co-reactant binds to the centre, and passes a hydrogen to the leaving ligand's donor atom. No other mechanism was searched, and one may be faster. Any complex of the two reactants isn't calculated here. Where a Lewis acid meets a base such as NH3 or H2O, the barrier from their complex can be higher by 100 kJ/mol or more.", "search": "It's the lowest found in 16 tries with the learned potential OrbMol-v2, refined in PBE0-D3(BJ). Only the potential's own saddle, which lies close by, was followed downhill to both sides.", "check_against_measurements": "This kind of step is unchecked, as the check had no such case. A check on 9 measured activation energies (of β-hydride elimination from alkyls of B, Al and Ga, and of the decay of SiH4, Si2H6 and GeH4) missed its marks, as only 5 gave a saddle in PBE0. With ωB97M-V added for such saddles, 9 of the same cases give one, and ωB97M-V is off by a mean of 10 kJ/mol (6.3%), and most on Si2H6, whose saddle lies under its products. Its changes between like molecules are 83% off, and too few are clear for a verdict.", "from_the_separate_reactants_to_the_saddle_without_tunnelling": {"enthalpy_at_298_K_kJ_per_mol": {"ωB97M-V": 38.7, "PBE0-D3(BJ)": 40.3, "r²SCAN-D4": 27.2, "ωB97M(2)": 36.9, "CCSD(T)": 41.1}, "agreement": "The 5 values agree on its sign. They span 14 kJ/mol, or 36% of ωB97M-V's.", "its_parts_kJ_per_mol": {"ωB97M-V electronic energy": 41.1, "spin–orbit shift": 1.1, "PBE0-D3(BJ) zero-point energy": 4.2, "heating to 298 K": -7.7}, "PBE0-D3(BJ)_entropy_at_298_K_J_per_mol_K": -169, "ωB97M-V_Gibbs_energy_at_1_bar_kJ_per_mol": {"298 K": 89, "500 K": 123, "700 K": 156}, "D3(BJ)_dispersion's_part_of_PBE0's_value_kJ_per_mol": -8.6}, "saddle_in_PBE0-D3(BJ)": {"imaginary_wavenumber_cm⁻¹": 1242, "breaking": [{"bond": "O–H", "length_Å": 1.238, "order": 0.39}, {"bond": "W–C", "length_Å": 2.457, "order": 0.4}], "forming": [{"bond": "C–H", "length_Å": 1.375, "order": 0.41}, {"bond": "W–O", "length_Å": 2.181, "order": 0.45}], "moving_hydrogen's_intrinsic_charge_e": 0.3, "centre's_intrinsic_charge_e": 1.58, "atoms_Å": "W 0.000 0.000 0.000; C 1.812 1.532 0.638; H 2.639 1.314 1.327; H 2.164 2.185 -0.157; H 1.082 2.065 1.245; C -0.906 1.910 -0.312; H -1.731 1.828 -1.022; H -0.224 2.687 -0.647; H -1.335 2.215 0.650; C 0.844 0.659 -1.925; H -0.021 0.594 -2.596; H 1.212 1.682 -1.952; H 1.618 0.005 -2.334; C -2.054 -0.409 0.474; H -2.403 0.236 1.285; H -2.725 -0.274 -0.375; H -2.146 -1.446 0.812; C 0.405 -0.405 2.043; H 0.003 -1.417 2.177; H -0.206 0.281 2.641; H 1.432 -0.391 2.393; C -0.347 -1.689 -1.242; H -1.257 -1.574 -1.834; H 0.480 -1.947 -1.901; H -0.495 -2.518 -0.539; O 1.941 -0.994 0.032; H 1.993 0.221 0.263; H 2.247 -1.155 -0.862"}}, "rates": {"method": "Transition-state theory for this one path, with no tunnelling or recrossing, for a free precursor molecule in 100 Pa of the co-reactant. It's capped where the step or its reverse would outrun the collisions of hard spheres 5 Å across. Where the two bind by over about 90 kJ/mol, most of the precursor can be held as their complex, and reacts more slowly than this. It's the forward rate alone, in the high-pressure limit, so a small molecule at a reactor's pressure can be far slower, and a surface far faster. The rates aren't checked against measurements, and an error of 10 kJ/mol changes one 8-fold at 300 °C. The methods share their entropies, whose error can be tenfold too, and isn't in the spread.", "200 °C": {"log10_of_the_rate_per_s": {"ωB97M-V": -3.1, "PBE0-D3(BJ)": -3.2, "r²SCAN-D4": -1.8, "ωB97M(2)": -2.9, "CCSD(T)": -3.3}, "spread_across_methods_in_powers_of_ten": 1.5, "in_ωB97M-V": {"set_by": "the saddle", "ΔH_kJ_per_mol": 38, "log10_of_the_prefactor_of_exp(−ΔH/RT)_per_s": 1.1}}, "300 °C": {"log10_of_the_rate_per_s": {"ωB97M-V": -2.2, "PBE0-D3(BJ)": -2.3, "r²SCAN-D4": -1.2, "ωB97M(2)": -2.0, "CCSD(T)": -2.4}, "spread_across_methods_in_powers_of_ten": 1.3, "in_ωB97M-V": {"set_by": "the saddle", "ΔH_kJ_per_mol": 38, "log10_of_the_prefactor_of_exp(−ΔH/RT)_per_s": 1.3}}, "400 °C": {"log10_of_the_rate_per_s": {"ωB97M-V": -1.6, "PBE0-D3(BJ)": -1.7, "r²SCAN-D4": -0.7, "ωB97M(2)": -1.4, "CCSD(T)": -1.8}, "spread_across_methods_in_powers_of_ten": 1.1, "in_ωB97M-V": {"set_by": "the saddle", "ΔH_kJ_per_mol": 39, "log10_of_the_prefactor_of_exp(−ΔH/RT)_per_s": 1.4}}}, "species": [{"species": "WMe6", "name": "hexamethyltungsten", "formula": "C6H18W", "spin": "singlet", "starts_relaxed": {"by the learned potential": 16, "by DFT, until clearly higher": 1}, "in_PBE0-D3(BJ)": {"bonds_to_the_centre": [{"ligand": "Me", "count": 3, "distances_Å": {"W–C": 2.118}, "bond_order": 0.88, "relaxed_force_constant_N_per_m": 205, "ligand's_intrinsic_charge_e": -0.27}, {"ligand": "Me", "count": 3, "distances_Å": {"W–C": 2.168}, "bond_order": 0.85, "relaxed_force_constant_N_per_m": 188, "ligand's_intrinsic_charge_e": -0.24}], "angles_degrees": {"C–W–C": [76, 77, 94, 129, 130, 135]}, "centre's_charge_e": {"intrinsic": 1.52, "Bader": 2.17}, "dipole_moment_D": 1.41, "highest_filled_level_eV": -6.98, "orbital_gap_eV": 4.88, "zero_point_energy_kJ_per_mol": 569.4, "entropy_at_298_K_J_per_mol_K": 455, "strongest_harmonic_infrared_bands_[cm⁻¹,km/mol]": [[511, 126], [3013, 52], [3102, 78], [3148, 25], [3165, 87]], "atoms_Å": "W 0.000 0.000 0.000; C 1.618 1.046 0.880; H 2.551 0.495 0.732; H 1.689 1.983 0.312; H 1.523 1.289 1.938; C -1.226 1.718 -0.178; H -2.159 1.590 -0.727; H -0.606 2.453 -0.709; H -1.457 2.128 0.809; C 0.765 0.141 -1.971; H -0.039 0.029 -2.703; H 1.149 1.167 -2.051; H 1.567 -0.550 -2.229; C -1.939 -0.691 0.680; H -2.354 0.015 1.404; H -2.578 -0.663 -0.211; H -1.981 -1.693 1.100; C 0.471 -1.182 1.754; H -0.053 -2.129 1.861; H 0.206 -0.541 2.604; H 1.548 -1.365 1.802; C -0.092 -2.041 -0.726; H -0.556 -2.063 -1.716; H 0.955 -2.347 -0.844; H -0.591 -2.763 -0.085"}}, {"species": "H2O", "name": "water", "formula": "H2O", "smiles": "O", "spin": "singlet"}, {"species": "WMe5(OH)", "name": "hydroxopentamethyltungsten", "formula": "C5H16OW", "spin": "singlet", "starts_relaxed": {"by the learned potential": 24, "by DFT, until clearly higher": 1}, "in_PBE0-D3(BJ)": {"bonds_to_the_centre": [{"ligand": "Me", "count": 2, "distances_Å": {"W–C": 2.177}, "bond_order": 0.8, "relaxed_force_constant_N_per_m": 188, "ligand's_intrinsic_charge_e": -0.27}, {"ligand": "Me", "count": 2, "distances_Å": {"W–C": 2.122}, "bond_order": 0.88, "relaxed_force_constant_N_per_m": 208, "ligand's_intrinsic_charge_e": -0.26}, {"ligand": "Me", "count": 1, "distances_Å": {"W–C": 2.166}, "bond_order": 0.81, "relaxed_force_constant_N_per_m": 186, "ligand's_intrinsic_charge_e": -0.27}, {"ligand": "OH", "count": 1, "distances_Å": {"W–O": 1.874}, "bond_order": 0.98, "relaxed_force_constant_N_per_m": 389, "ligand's_intrinsic_charge_e": -0.32}], "angles_degrees": {"C–W–C": [75, 76, 77, 93, 127, 131, 134, 136], "C–W–O": [79, 95, 130, 137]}, "centre's_charge_e": {"intrinsic": 1.61, "Bader": 2.32}, "dipole_moment_D": 1.19, "highest_filled_level_eV": -7.18, "orbital_gap_eV": 5.22, "zero_point_energy_kJ_per_mol": 513.1, "entropy_at_298_K_J_per_mol_K": 455, "strongest_harmonic_infrared_bands_[cm⁻¹,km/mol]": [[520, 80], [627, 80], [640, 56], [664, 115], [3916, 119]], "atoms_Å": "W 0.000 0.000 0.000; C -0.762 1.802 -0.955; H -0.640 2.608 -0.223; H -1.805 1.775 -1.261; H -0.151 2.064 -1.823; C 0.978 -1.749 -0.699; H 1.155 -1.791 -1.773; H 1.942 -1.736 -0.176; H 0.447 -2.654 -0.395; C -1.324 -0.775 -1.530; H -2.271 -0.257 -1.657; H -1.520 -1.840 -1.378; H -0.758 -0.683 -2.465; C 1.711 1.209 -0.308; H 2.500 0.696 0.257; H 1.649 2.242 0.030; H 1.984 1.202 -1.367; C -1.972 0.268 0.869; H -1.887 0.990 1.690; H -2.239 -0.711 1.290; H -2.774 0.585 0.211; O 0.354 -0.342 1.809; H -0.256 -0.442 2.539"}}, {"species": "CH4", "name": "methane", "formula": "CH4", "smiles": "C", "spin": "singlet"}], "run_times": ["search over shapes, conformers and spins, with the learned potential OrbMol-v2, 4 runs (3 to 25 atoms): 13 to 171 s each on 4 vCPUs (AMD EPYC).", "PBE0-D3(BJ) relaxations and vibrations, in the DFT code, 2 runs (23 to 25 atoms): 346 to 385 s each on 8 vCPUs (AMD EPYC).", "single points in four functionals, with PBE0's charges and bond orders, in the DFT code, 2 runs (23 to 25 atoms): 193 to 272 s each on 8 vCPUs (AMD EPYC).", "PBE0-D3(BJ) relaxations and vibrations, in the DFT code, 2 runs (3 to 5 atoms): 7 s each on 4 vCPUs (AMD EPYC).", "single points in four functionals, with PBE0's charges and bond orders, in the DFT code, 2 runs (3 to 5 atoms): 13 to 14 s each on 4 vCPUs (AMD EPYC).", "PBE0 single points without and with spin–orbit coupling, in the DFT code, 3 runs (23 to 28 atoms): 17 to 30 s each on 8 vCPUs (AMD EPYC, Intel Xeon).", "CCSD(T) in a triple-zeta basis, and MP2 in a quadruple-zeta one, in the DFT code, 2 runs (23 to 25 atoms): 603 to 707 s each on 32 vCPUs (AMD EPYC).", "PBE0 single points without and with spin–orbit coupling, in the DFT code, 2 runs (3 to 5 atoms): 3 s each on 4 vCPUs (AMD EPYC).", "CCSD(T) in a triple-zeta basis, and MP2 in a quadruple-zeta one, in the DFT code, 2 runs (3 to 5 atoms): 3 to 5 s each on 4 vCPUs (AMD EPYC).", "search for the saddle point, with the learned potential OrbMol-v2 (28 atoms): 785 s on 4 vCPUs (AMD EPYC).", "PBE0-D3(BJ) saddle search and vibrations, in the DFT code (28 atoms): 227 s on 16 vCPUs (AMD EPYC).", "single points in four functionals, with PBE0's charges and bond orders, in the DFT code (28 atoms): 183 s on 16 vCPUs (AMD EPYC).", "CCSD(T) in a triple-zeta basis, and MP2 in a quadruple-zeta one, in the DFT code (28 atoms): 32 s on one H200."]}